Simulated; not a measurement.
{"formula": "GdOs3O9", "space_group": "P2_1/m", "property": "altermagnetism and spin splitting", "method": {"name": "r²SCAN", "program": "dft", "known_error": "Its classing of a given order agreed with a second analysis for all 137 antiferromagnets in our tests, and r²SCAN overstated the largest splitting by 40% in the one metal that we set against photoemission (Yang et al., arXiv:2405.12575)."}, "notes": ["These values belong to the calculated collinear order, which may well not be the real one, and another order would have others.", "The remaining notes are on the crystal's structure and ground state.", "The ground state's two gaps alone don't show whether spin–orbit coupling has inverted the bands.", "With spin–orbit coupling a gap in r²SCAN is usually too narrow, unless the bands are inverted, so it needn't be nearer the real one than the gap without.", "The magnetic orders were compared without spin–orbit coupling, which is strong on Os, and can change which is lowest.", "r²SCAN can choose the wrong magnetic order, or give one to a crystal that really has none."], "caution": "Some of these results are doubtful; see the notes after them.", "structure": {"cell": {"a": 5.257, "b": 7.361, "c": 8.052, "beta": 94.27}, "sites": [["Gd", "2e", 0.0322, 0.25, 0.4285], ["Os", "2a", 0, 0, 0], ["Os", "4f", 0.466, 0.0044, 0.6931], ["O", "2e", 0.0917, 0.25, 0.9883], ["O", "2e", 0.3422, 0.25, 0.6633], ["O", "2e", 0.4208, 0.25, 0.3079], ["O", "4f", 0.1555, 0.5598, 0.79], ["O", "4f", 0.2592, 0.5404, 0.4704], ["O", "4f", 0.3105, 0.55, 0.1242]], "relaxed_in": "r²SCAN", "starting_structure": "a guess, made by putting other elements into another crystal's structure, and relaxing or resizing it with learned potentials"}, "values": {"is_altermagnet": true, "largest_spin_moment_within_a_sphere_μB": 6.87, "wave_type": "d", "mean_splitting_in_the_top_1_eV_of_filled_states_eV": 0.033, "mean_splitting_in_the_bottom_1_eV_of_empty_states_eV": 0.022, "largest_splitting_in_those_filled_states_eV": 0.212, "is_clearly_below_other_sorts_of_order": false, "best_other_order_less_best_altermagnet_meV_per_magnetic_atom": 0.1}, "ground_state": {"method": "r²SCAN", "program": "dft", "energy_above_hull_meV_per_atom": 0, "magnetic_order": "antiferromagnetic", "kind_of_order_is_decided_in_this_method": false}, "notes_on_the_results": {"notes": ["Those differ slightly, which adds to the error of any difference between the runs, and can by itself fail a check.", "In the calculated order, Os spins are parallel out to 3.16 Å, and opposed in all of the Os1–Os2 pairs at 3.60 Å and in all of the Os2–Os2 pairs at 3.62 Å. In the calculated order, Gd spins are opposed in all of the Gd–Gd pairs at 3.88 Å and in none at 5.26 Å. An element's sites are numbered as they come in the structure. The real crystal's pattern can be another.", "It is an altermagnet, of d-wave type. No translation or inversion takes one spin's atoms to the other's, but a twofold screw rotation does. So the two spins' bands are split, with a sign that changes across two surfaces through Γ. Of the orders that were searched, the best that isn't an altermagnet lies within 1 meV per Gd or Os atom of it, which is too close to rank. That compares the best order of each sort on the structure and k-points of the search's rougher runs, and so leaves out what each gains by relaxing. An order that alternates from cell to cell is no altermagnet. For each of the 7 distinct ways to double the cell, the one that is most like this order was also run, with no atom moved from this order's own relaxed structure. The lowest of those, which alternates across the (100) planes, lies 20 meV per Gd or Os atom higher. The energy that is given for the best other order counts the lowest of the doubled cells too.", "The splittings leave out spin–orbit coupling, and are between each band and the same band of the other spin at its k-point. A mean splitting is over a mesh of 251 k-points that is skewed to keep off the planes where symmetry allows no splitting. The largest splitting found in the top 1 eV of the filled states is 0.21 eV, between −1.19 and −0.98 eV from the valence top, at a point near k = (0.29, 0.2, 0.4). Bands are paired in order of energy, which understates a splitting where they cross. Here k is in the reciprocal axes of the conventional cell. Spin–orbit coupling can quench or turn the moments of Os, so the real order is unsure.", "The remaining notes are on the crystal's structure and ground state.", "The magnetic order is undecided, since the lowest states are too close to rank with confidence.", "Without a U, the gap in r²SCAN of a compound with moments on an open d shell can be several times too narrow."]}, "run_times": {"this_property": ["r²SCAN single point with band energies (26 atoms, 126 k-points, bands at 125 k-points, spin-polarised): 3.1 min on 16 vCPUs (Intel Xeon).", "r²SCAN single point, 7 runs (spin-polarised): from 66 s (26 atoms, 64 k-points) to 3.9 min (52 atoms, 32 k-points) on 16 vCPUs (Intel Xeon), summing to 12 min.", "r²SCAN single point (52 atoms, 32 k-points, spin-polarised): 3.2 min on 16 vCPUs (Intel Xeon).", "Together these used 4.9 vCPU-hours."]}}